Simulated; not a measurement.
{"formula": "K4YNp3O12", "space_group": "C2/m", "property": "Mössbauer parameters", "of": {"nucleus": "237Np"}, "method": {"name": "r²SCAN", "program": "dft", "known_error": "In our tests its isomer shifts missed 6 measured ones by 6 mm/s on average, of a range of 92."}, "notes": ["The parameters are for atoms at rest. They are calculated with harder PAW data than usual. Velocities are for the γ ray of 59.54 keV. They are calculated without the U, on the structure and in the magnetic order that r²SCAN+U gave. The coupling is eQVzz, for the ground level's tabulated quadrupole moment Q of +3886 mb (Stone, IAEA, INDC(NDS)-0833, 2021). A site's number counts its element's sites in the structure's order.", "The isomer shift is against NpAl₂, from the density at the nucleus by a straight line that is fitted to the measured shifts of 6 sites. So few sites, of which only one is in a metal, make the known error itself unsure. The one of Np(VI) was missed by 16 mm/s when it was left out of the fit. We haven't compared this nucleus's calculated couplings with measured ones.", "Spin–orbit coupling is left out, which can move the gradients at and beside Np. In our tests it moved some heavy elements' by next to nothing, and Bi's in Bi₂Se₃ by over half.", "The gradients are those of the magnetic state, whose order, uneven filling of the orbitals or slight distortion can give a site a gradient or an asymmetry that the structure's symmetry forbids.", "The line was fitted to shifts from −57 to +35 mm/s, so one outside that range may be further off.", "The remaining notes are on the crystal's structure and ground state.", "The ground state's moments on neptunium are the spins alone, without the orbital moments that spin–orbit coupling brings. The real moments on neptunium, and their order, may be quite different, or they may vanish.", "With spin–orbit coupling a gap in r²SCAN+U is usually too narrow, so it needn't be nearer the real one than the gap without.", "r²SCAN+U can choose the wrong magnetic order, or give one to a crystal that really has none.", "With a U, an order of the f orbitals can distort a crystal far more than it really does."], "caution": "The crystal's structure or ground state is in some doubt; see the notes after the results.", "values": {"sites": {"Np1": {"isomer_shift_mm_per_s": -62, "quadrupole_coupling_mm_per_s": null}, "Np2": {"isomer_shift_mm_per_s": -37, "quadrupole_coupling_mm_per_s": null}, "Np3": {"isomer_shift_mm_per_s": -61, "quadrupole_coupling_mm_per_s": null}}, "mean_isomer_shift_mm_per_s": -53}, "structure": {"cell": {"a": 12.047, "b": 8.551, "c": 8.523, "beta": 134.83}, "sites": [["K", "4e", 0.25, 0.25, 0], ["K", "4f", 0.25, 0.25, 0.5], ["Y", "2a", 0, 0, 0], ["Np", "2b", 0, 0.5, 0], ["Np", "2c", 0, 0, 0.5], ["Np", "2d", 0, 0.5, 0.5], ["O", "4g", 0, 0.2647, 0], ["O", "4h", 0, 0.2611, 0.5], ["O", "4i", 0.0001, 0, 0.7331], ["O", "4i", 0.2586, 0, 0.7623], ["O", "4i", 0.2645, 0, 0.2633], ["O", "4i", 0.4975, 0, 0.7488]], "relaxed_in": "r²SCAN+U (U = 1 eV on Np)", "starting_structure": "a calculated one from the Alexandria database"}, "ground_state": {"method": "r²SCAN+U", "program": "dft", "energy_above_hull_meV_per_atom": 3, "magnetic_order": "ferrimagnetic", "kind_of_order_is_decided_in_this_method": false}, "notes_on_the_results": {"notes": ["At Np1 the calculation gives a quadrupole coupling eQVzz of +20.30 mm/s, from Vzz = +10.4 along b (towards a neighbouring O) and η = 0.26, with Vzz in 10²¹ V/m².", "At Np2 the calculation gives a quadrupole coupling eQVzz of +27.57 mm/s, from Vzz = +14.1 towards a neighbouring O and η = 0.19, with Vzz in 10²¹ V/m².", "At Np3 the calculation gives a quadrupole coupling eQVzz of +18.49 mm/s, from Vzz = +9.45 towards a neighbouring O and η = 0.07, with Vzz in 10²¹ V/m².", "No quadrupole coupling is given as a value, since the f shell may be partly filled, and this calculation can't be relied on for which of its orbitals are filled.", "No hyperfine field is given, since at Np it usually comes mostly from the 5f electrons' orbital moment, which needs spin–orbit coupling.", "The remaining notes are on the crystal's structure and ground state.", "The crystal's structure is within 0.1 Å of space group I4/mmm.", "The crystal's relaxation began in space group Im-3m with 20 atoms in the primitive cell, and didn't keep that symmetry.", "The magnetic order is undecided, since the lowest states are too close to rank with confidence.", "The electrons with a U may settle in several states, and this is the lowest that a search found in this cell."]}, "run_times": {"this_property": ["r²SCAN single point, 2 runs (20 atoms, spin-polarised): 23 s (3×3×3 k-mesh) and 28 s (5×5×5 k-mesh) on 16 vCPUs.", "r²SCAN single point with electric field gradients (20 atoms, 5×5×5 k-mesh, spin-polarised, 800 eV cutoff): 72 s on 16 vCPUs (AMD EPYC).", "Together these used 33 vCPU-minutes."]}}